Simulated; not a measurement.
{"formula": "Ta(NH3)3F5", "space_group": "P2_1/c", "property": "dielectric response", "method": {"name": "r²SCAN perturbation theory for the field, and r²SCAN+rVV10 finite displacements for the vibrations, at 0 K", "program": "dft", "known_error": "In our tests against measurements, in r²SCAN, electronic permittivities under 5, in transition metals' compounds, were typically 10% off (4 crystals), and static ones under 20 were 4% off (85, mostly measured at room temperature), but no tested crystal was molecular or hydrogen-bonded."}, "notes": ["Harmonic stretches of bonds to H lie several per cent above the real ones.", "Any group that turns in the real crystal, and would add to the static permittivity, is held here in one orientation.", "The indices and the reflectance, at normal incidence, hold well below the gap and above the vibrations, and the polarisability is by Clausius and Mossotti's relation. A single permittivity is a mean over directions, and the single index and the reflectance follow from the mean electronic permittivity. The principal indices are listed lowest first, and the birefringence is their spread.", "Tensors have x along a and y in the plane of a and b, and a Born tensor is that of the atom at its site's listed position, with a row for each direction of the field. An element's sites are numbered in the structure's order.", "The listed frequencies are harmonic, at Γ and transverse, with each degenerate set given once. Stability away from Γ wasn't calculated.", "The values leave out spin–orbit coupling.", "The remaining notes are on the crystal's structure and ground state.", "In a crystal of molecules, the gap in r²SCAN+rVV10 was typically 35 to 45% narrower than by G₀W₀ in our tests."], "caution": "Some of these results are doubtful; see the notes after them.", "values": {"static_permittivity": 4.72, "electronic_permittivity": 2.48, "ionic_permittivity": 2.24, "refractive_index": 1.57, "principal_refractive_indices": [1.553, 1.586, 1.586], "birefringence": 0.034, "reflectance_below_the_gap": 0.05, "electronic_polarisability_Å3_per_formula_unit": 11.5, "static_permittivity_tensor": [[4.83, 0, -0.29], [0, 4.99, 0], [-0.29, 0, 4.33]], "electronic_permittivity_tensor": [[2.41, 0, 0.01], [0, 2.51, 0], [0.01, 0, 2.52]], "born_charges_e": [{"site": "Ta", "mean": 4.71, "tensor": [[4.65, -0.11, -0.22], [-0.04, 4.8, 0.12], [-0.05, 0.2, 4.67]]}, {"site": "N1", "mean": -0.68, "tensor": [[-0.59, -0.01, -0.13], [-0.03, -0.46, -0.03], [-0.16, -0.03, -1.0]]}, {"site": "N2", "mean": -0.78, "tensor": [[-0.69, 0.24, 0.09], [0.21, -0.98, -0.19], [0.08, -0.19, -0.65]]}, {"site": "N3", "mean": -0.75, "tensor": [[-0.79, 0.2, -0.22], [0.21, -0.86, 0.27], [-0.2, 0.25, -0.59]]}, {"site": "H1", "mean": 0.33, "tensor": [[0.22, 0.05, -0.05], [0.08, 0.4, -0.11], [-0.12, -0.13, 0.37]]}, {"site": "H2", "mean": 0.36, "tensor": [[0.25, 0.06, -0.08], [0.1, 0.53, -0.27], [-0.05, -0.14, 0.3]]}, {"site": "H3", "mean": 0.38, "tensor": [[0.22, -0.01, -0.01], [-0.01, 0.19, 0.09], [-0.02, -0.05, 0.71]]}, {"site": "H4", "mean": 0.31, "tensor": [[0.26, -0.02, -0.03], [-0.04, 0.35, 0.08], [-0.02, 0.17, 0.33]]}, {"site": "H5", "mean": 0.34, "tensor": [[0.28, -0.02, -0.07], [-0.04, 0.3, 0.09], [-0.09, 0.07, 0.45]]}, {"site": "H6", "mean": 0.34, "tensor": [[0.26, -0.06, 0.03], [-0.05, 0.52, -0.06], [0.03, -0.03, 0.23]]}, {"site": "H7", "mean": 0.35, "tensor": [[0.49, -0.01, -0.15], [0, 0.26, -0.02], [-0.07, -0.03, 0.29]]}, {"site": "H8", "mean": 0.37, "tensor": [[0.61, 0.08, 0.16], [0.07, 0.28, 0.06], [0.09, 0.03, 0.23]]}, {"site": "H9", "mean": 0.37, "tensor": [[0.6, 0.14, 0.04], [0.1, 0.29, -0.01], [0.01, 0, 0.22]]}, {"site": "F1", "mean": -1.13, "tensor": [[-0.85, -0.41, -0.05], [-0.38, -1.75, -0.16], [0, -0.23, -0.8]]}, {"site": "F2", "mean": -1.2, "tensor": [[-1.2, 0.23, 0.52], [0.22, -0.84, -0.21], [0.49, -0.15, -1.57]]}, {"site": "F3", "mean": -1.18, "tensor": [[-1.49, -0.67, -0.03], [-0.64, -1.39, 0.07], [-0.06, 0.01, -0.66]]}, {"site": "F4", "mean": -1.1, "tensor": [[-0.87, -0.24, -0.31], [-0.22, -0.88, -0.45], [-0.32, -0.44, -1.54]]}, {"site": "F5", "mean": -1.05, "tensor": [[-1.38, 0.23, 0.52], [0.2, -0.76, -0.18], [0.47, -0.23, -0.99]]}], "infrared_active_frequencies_cm-1": [37, 59, 69, 85, 97, 107, 108, 111, 123, 152, 166, 168, 178, 201, 224, 232, 235, 238, 241, 243, 246, 263, 267, 279, 284, 288, 290, 302, 307, 314, 322, 322, 327, 333, 339, 341, 344, 351, 356, 368, 376, 395, 398, 404, 409, 415, 424, 434, 437, 500, 503, 505, 519, 541, 555, 591, 594, 736, 744, 751, 759, 772, 776, 804, 806, 830, 832, 857, 857, 1265, 1272, 1319, 1328, 1335, 1352, 1605, 1607, 1623, 1625, 1645, 1648, 1650, 1655, 1665, 1668, 1697, 1700, 3373, 3373, 3396, 3400, 3406, 3407, 3485, 3485, 3491, 3492, 3500, 3500, 3508, 3509, 3515, 3519, 3523, 3529], "permittivity_that_each_adds": [0.02, 0.18, 0.05, 0.02, 0.0, 0.01, 0.07, 0.03, 0.08, 0.02, 0.01, 0.39, 0.0, 0.03, 0.06, 0.1, 0.03, 0.0, 0.02, 0.02, 0.02, 0.01, 0.0, 0.02, 0.04, 0.0, 0.01, 0.06, 0.01, 0.0, 0.04, 0.01, 0.04, 0.01, 0.01, 0.0, 0.0, 0.0, 0.01, 0.01, 0.09, 0.0, 0.0, 0.0, 0.01, 0.0, 0.01, 0.02, 0.02, 0.0, 0.16, 0.15, 0.11, 0.02, 0.04, 0.0, 0.0, 0.0, 0.01, 0.0, 0.01, 0.0, 0.0, 0.0, 0.0, 0.01, 0.01, 0.0, 0.01, 0.02, 0.01, 0.0, 0.0, 0.01, 0.0, 0.0, 0.0, 0.0, 0.0, 0.0, 0.0, 0.0, 0.0, 0.0, 0.0, 0.0, 0.0, 0.0, 0.0, 0.0, 0.0, 0.0, 0.0, 0.0, 0.0, 0.0, 0.01, 0.0, 0.0, 0.0, 0.0, 0.0, 0.01, 0.0, 0.0], "other_optical_frequencies_cm-1": [29, 40, 45, 60, 70, 84, 91, 97, 101, 112, 114, 124, 136, 160, 168, 171, 211, 228, 231, 237, 240, 251, 253, 256, 261, 271, 279, 283, 285, 291, 300, 311, 314, 315, 321, 322, 335, 336, 341, 346, 350, 353, 372, 377, 394, 398, 401, 410, 420, 420, 444, 447, 496, 500, 502, 530, 541, 573, 591, 595, 743, 745, 749, 761, 766, 769, 791, 792, 826, 826, 850, 854, 1275, 1283, 1319, 1325, 1338, 1344, 1609, 1611, 1629, 1633, 1645, 1649, 1658, 1661, 1684, 1684, 1695, 1701, 3382, 3382, 3396, 3402, 3403, 3403, 3477, 3477, 3488, 3489, 3497, 3501, 3509, 3511, 3513, 3513, 3522, 3531], "highest_polar_longitudinal_frequency_cm-1": 3534}, "structure": {"cell": {"a": 5.058, "b": 11.504, "c": 10.073, "beta": 94.99}, "sites": [["Ta", "4e", 0.0386, 0.137, 0.2275], ["N", "4e", 0.1681, 0.6515, 0.4826], ["N", "4e", 0.2128, 0.2021, 0.639], ["N", "4e", 0.2984, 0.0026, 0.3444], ["H", "4e", 0.0598, 0.609, 0.5483], ["H", "4e", 0.1629, 0.1294, 0.6889], ["H", "4e", 0.18, 0.1907, 0.5388], ["H", "4e", 0.2045, 0.7327, 0.52], ["H", "4e", 0.2369, 0.5152, 0.9359], ["H", "4e", 0.2987, 0.5735, 0.7931], ["H", "4e", 0.3463, 0.6102, 0.4827], ["H", "4e", 0.4115, 0.2142, 0.6603], ["H", "4e", 0.4881, 0.0337, 0.3554], ["F", "4e", 0.1356, 0.0113, 0.8202], ["F", "4e", 0.1501, 0.5972, 0.108], ["F", "4e", 0.2403, 0.7547, 0.2636], ["F", "4e", 0.2547, 0.2219, 0.3644], ["F", "4e", 0.3132, 0.0848, 0.1182]], "relaxed_in": "r²SCAN+rVV10", "starting_structure": "a calculated one from the Materials Project"}, "ground_state": {"method": "r²SCAN+rVV10", "program": "dft", "energy_above_hull_meV_per_atom": 0, "magnetic_order": "none"}, "notes_on_the_results": {"notes": ["Of the 2.24 that the ions add to the mean permittivity, 0.39 comes from the vibration at 168 cm⁻¹ (kinetic energy 68% F and 21% N) and 0.18 from that at 59 cm⁻¹ (44% Ta, 38% F and 14% N). The polar vibrations' mean frequency, weighted by what each adds and taken over inverse squares, is 144 cm⁻¹. That leaves out those under 59 cm⁻¹, which together add only 0.02.", "The lowest optical vibration's kinetic energy is 57% Ta, 29% F and 12% N, and the highest one's 92% H.", "The lowest vibration at Γ, at 29 cm⁻¹, is too near zero to tell whether the crystal would distort.", "The structure's symmetry forbids piezoelectricity."]}, "run_times": {"this_property": ["r²SCAN+rVV10 finite-difference Γ-point phonons with their ground state (72 atoms, 20 k-points): 98 min on 16 vCPUs (AMD EPYC).", "r²SCAN DFPT permittivity and Born charges with their ground state (72 atoms, 20 k-points): 6.4 min on 16 vCPUs (AMD EPYC).", "Together these used 28 vCPU-hours."]}}